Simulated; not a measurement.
{"formula": "C16H18N4O2", "space_group": "P-1", "property": "relaxed structure and formation energy", "method": {"name": "r²SCAN+rVV10", "program": "dft", "known_error": "On molecular and organic crystals with hydrogen in our tests, none with a Hubbard U, it put 14 formation energies 0.1 eV per atom below their measured enthalpies, and made volumes 5% too small, on average. Its competing phases and elements may have used any of our builds. Put on one zero, their energies agreed within 0.13 meV per atom in nine of ten, but about one magnetic run in fifty ended in another state."}, "notes": ["The hull is built from a list of measured and predicted phases of these elements, in the same method. Most of those were relaxed by a learned potential and then loosely by DFT, which in a few left the potential's cell as it was.", "The formation energy leaves out zero-point energy, which matters with so much hydrogen, and in our tests those of compounds rich in N–H bonds lay 0.06 to 0.19 eV per atom below their measured enthalpies.", "The cohesive energy is relative to free atoms, and not to free molecules.", "An organic compound can lie far above the hull and still keep, since its bonds change only over high barriers.", "The groups are judged by their atoms' distances, and leave out bonds to metals.", "A label such as C1 counts that element's sites, in the structure's order.", "The formation energy is relative to graphite, H₂ molecules, O₂ molecules and N₂ molecules.", "Our list of phases has no other structure of this formula, so none was compared.", "In a crystal of molecules, the gap in r²SCAN+rVV10 was typically 35 to 45% narrower than by G₀W₀ in our tests."], "structure": {"cell": {"a": 5.197, "b": 7.025, "c": 9.593, "alpha": 82.39, "beta": 76.97, "gamma": 82.19}, "sites": [["C", "2i", 0.0242, 0.2769, 0.3081], ["C", "2i", 0.0234, 0.7588, 0.4021], ["C", "2i", 0.0549, 0.7793, 0.2416], ["C", "2i", 0.203, 0.6511, 0.5985], ["C", "2i", 0.2152, 0.171, 0.5131], ["C", "2i", 0.2371, 0.1851, 0.3656], ["C", "2i", 0.3798, 0.7739, 0.0129], ["C", "2i", 0.3981, 0.5709, 0.9687], ["H", "2i", 0.0329, 0.2934, 0.1932], ["H", "2i", 0.2022, 0.5184, 0.0024], ["H", "2i", 0.2345, 0.8725, 0.9646], ["H", "2i", 0.3711, 0.5718, 0.6381], ["H", "2i", 0.3764, 0.1081, 0.5644], ["H", "2i", 0.4172, 0.1259, 0.2961], ["H", "2i", 0.4552, 0.7557, 0.2232], ["H", "2i", 0.4497, 0.5788, 0.8512], ["H", "2i", 0.4275, 0.1697, 0.0225], ["O", "2i", 0.1405, 0.1996, 0.815], ["N", "2i", 0.2304, 0.672, 0.4558], ["N", "2i", 0.3069, 0.7755, 0.1679]], "relaxed_in": "r²SCAN+rVV10", "before_relaxation": {"source": "a measured one from the Crystallography Open Database", "space_group": "P-1", "cell": {"a": 5.322, "b": 7.273, "c": 9.799, "alpha": 83.51, "beta": 77.26, "gamma": 81.01}, "sites": [["C", "2i", 0.0219, 0.2742, 0.3146], ["C", "2i", 0.0245, 0.758, 0.4027], ["C", "2i", 0.0551, 0.7763, 0.2453], ["C", "2i", 0.2023, 0.6557, 0.5938], ["C", "2i", 0.2097, 0.1728, 0.5138], ["C", "2i", 0.231, 0.1863, 0.3696], ["C", "2i", 0.373, 0.7647, 0.0215], ["C", "2i", 0.3972, 0.5699, 0.9724], ["H", "2i", 0.0308, 0.2863, 0.2182], ["H", "2i", 0.2304, 0.5241, 0.0027], ["H", "2i", 0.2425, 0.8471, 0.9805], ["H", "2i", 0.3406, 0.5927, 0.6315], ["H", "2i", 0.3496, 0.1186, 0.5537], ["H", "2i", 0.3834, 0.137, 0.3111], ["H", "2i", 0.42, 0.7414, 0.2243], ["H", "2i", 0.4394, 0.5782, 0.8706], ["H", "2i", 0.4624, 0.1869, 0.0117], ["O", "2i", 0.1352, 0.1987, 0.8097], ["N", "2i", 0.2298, 0.6743, 0.4542], ["N", "2i", 0.3016, 0.765, 0.1738]]}}, "values": {"formation_energy_eV_per_atom": -0.163, "energy_above_hull_meV_per_atom": 162, "cohesive_energy_eV_per_atom": 4.92, "band_gap_eV": 3.55, "gap_is_direct": true, "least_direct_gap_eV": 3.55, "density_g_per_cm3": 1.47, "volume_Å3_per_atom": 8.4, "magnetic_order": "none", "covalent_groups_of_non_metals_per_formula_unit": {"C16H18N4O2": 1}, "dimensions_of_bonding": 0, "is_polar": false, "nearest_neighbours_Å": {"H–N": 1.02, "C–H": 1.08, "C–O": 1.24, "C–N": 1.33}, "neighbours": {"C1, C5 and C6": "1 H at 1.08 to 1.09 Å and 2 C at 1.39 Å (C–C–C 118 to 119°)", "C2": "1 N at 1.34 Å and 2 C at 1.39 and 1.50 Å", "C3": "1 O at 1.24 Å, 1 N at 1.34 Å (O–C–N 124°) and 1 C at 1.50 Å", "C4": "1 H at 1.09 Å, 1 N at 1.33 Å and 1 C at 1.39 Å (N–C–C 123°)", "C7": "2 H at 1.09 Å (108° apart), 1 N at 1.45 Å and 1 C at 1.53 Å (N–C–C 112°)", "C8": "2 H at 1.09 and 1.10 Å (107° apart) and 2 C at 1.52 and 1.53 Å (C–C–C 113°)", "H1, H2, H3, H4, H5, H6, H8 and H9": "1 C at 1.08 to 1.10 Å", "H7": "1 N at 1.02 Å, facing 1 O at 2.11 Å (N–H···O 138°)", "O": "1 C at 1.24 Å", "N1": "2 C at 1.33 and 1.34 Å (118° apart)", "N2": "1 H at 1.02 Å and 2 C at 1.34 and 1.45 Å (C–N–C 123°)"}, "lowest_mixture_of_other_formulas": [{"formula": "C", "share_of_atoms": 0.388}, {"formula": "NH3·H2O", "space_group": "Pbca", "share_of_atoms": 0.35, "formation_energy_eV_per_atom": -0.675}, {"formula": "NH3", "space_group": "P2_13", "share_of_atoms": 0.2, "formation_energy_eV_per_atom": -0.365, "structure_is_from": "the Materials Project"}, {"formula": "CH4", "space_group": "I-43m", "share_of_atoms": 0.062, "formation_energy_eV_per_atom": -0.258, "structure_is_from": "the Materials Project"}], "energy_above_that_mixture_meV_per_atom": 162}, "measured": ["Measured at an unlisted temperature: a = 5.322 Å, b = 7.273 Å, c = 9.799 Å, α = 83.51°, β = 77.26° and γ = 81.01° (Munro and Wilson, Acta Crystallographica C, 2010; COD 2017814). The relaxed volume is 7.7% smaller. In the measured cell, the relaxed fractional coordinates put every atom but H within 0.11 Å of its measured place, and every H within 0.25 Å. A measured place of H is often rough, above all where it was found with X-rays, which hardly see H and put it too near the atom that it is bonded to.", "Measured: volume 9.10 Å³/atom (296 K, diffraction)."], "notes_on_the_results": {"notes": ["DFT reaches this structure both by itself and after a learned potential has taken the relaxation's first steps. No distortion of lower symmetry was looked for, except any that an order of spins or orbitals brings, so the crystal may be unstable against one.", "Its volume ends 8% smaller than in the measured structure from which it began. The calculation leaves out thermal and zero-point expansion.", "The strongest bonds, judged by their lengths, form separate C₁₆H₁₈O₂N₄ groups, and the shortest contact between those is H–O at 2.11 Å. Between atoms other than H it is O–N at 2.94 Å.", "No moments survive from a start with parallel spins.", "The band gap is direct, at the zone-boundary point k = (0, 0.5, 0). Here k is in the reciprocal axes of the conventional cell."]}, "run_times": {"relaxation_and_ground_state": ["The learned potential PET-MAD, first guess at the structure, which DFT may not use (40 atoms): 36 s on 4 vCPUs (AMD EPYC).", "r²SCAN+rVV10 single point, 2 runs (40 atoms, 30 k-points, spin-polarised): 7 to 8 s each on 16 vCPUs (AMD EPYC).", "r²SCAN+rVV10 relaxation, 4 runs (40 atoms): from 9 s (32 k-points, 2 steps) to 23 s (30 k-points, 14 steps) on 16 vCPUs (AMD EPYC), summing to 67 s.", "r²SCAN+rVV10 single point with band energies, 2 runs (40 atoms, 32 k-points): 9 s (bands at 7 k-points) and 26 s (bands at 116 k-points) on 16 vCPUs (AMD EPYC).", "Together these used 34 vCPU-minutes."]}}